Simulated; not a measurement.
{"formula": "TlBe2(BO3)F2", "space_group": "R32", "property": "elastic stiffness", "method": {"name": "r²SCAN, from the stresses under strains of about 1% with the atoms relaxed, at 0 K", "program": "dft", "known_error": "In our tests of r²SCAN on semiconductors and insulators without moments, the bulk modulus was typically 6% from the measured one (167 crystals), and the shear modulus 4%, mostly too high (57)."}, "notes": ["The constants are the independent ones, in Voigt's notation, with x along a and y in the plane of a and b.", "The first three moduli are a polycrystal's, as Hill's means of Reuss's and Voigt's bounds, and they give the sound speeds and the Debye temperature. The hydrostatic bulk modulus is a single crystal's, in the limit of zero pressure. The minimum conductivity is Cahill's estimate of what vibrations alone would carry in the same solid fully disordered, at high temperature, and isn't the crystal's.", "An elastically stable crystal can still have unstable vibrations.", "The values leave out spin–orbit coupling.", "The remaining notes are on the crystal's structure and ground state.", "The gap in r²SCAN is typically 20 to 30% too narrow, by our tests.", "With spin–orbit coupling a gap in r²SCAN is usually too narrow, so it needn't be nearer the real one than the gap without."], "caution": "Some of these results are doubtful; see the notes after them.", "structure": {"cell": {"a": 4.439, "c": 19.669}, "sites": [["Tl", "3a", 0, 0, 0], ["Be", "6c", 0, 0, 0.195], ["B", "3b", 0, 0, 0.5], ["O", "9e", 0.3088, 0, 0.5], ["F", "6c", 0, 0, 0.273]], "relaxed_in": "r²SCAN", "starting_structure": "a measured one from the Crystallography Open Database"}, "values": {"bulk_modulus_GPa": 59.7, "shear_modulus_GPa": 38.1, "young_modulus_GPa": 94.2, "poisson_ratio": 0.24, "elastically_stable": true, "elastic_constants_GPa": {"C11": 229, "C12": 67.4, "C13": 26.8, "C33": 38.4, "C44": 19.4, "C14": 8.6}, "density_g_per_cm3": 4.74, "hydrostatic_bulk_modulus_GPa": 37.4, "bulk_modulus_bounds_GPa": [37.4, 82.0], "shear_modulus_bounds_GPa": [27.2, 48.9], "universal_anisotropy_index": 5.2, "bulk_over_shear_modulus": 1.57, "young_moduli_along_x_y_z_GPa": [193, 193, 33.6], "linear_compressibilities_along_x_y_z_per_TPa": [1.17, 1.17, 24.4], "longitudinal_sound_speed_km_per_s": 4.83, "transverse_sound_speed_km_per_s": 2.83, "mean_sound_speed_km_per_s": 3.14, "debye_temperature_K": 404, "minimum_lattice_thermal_conductivity_W_per_m_K": 1.1}, "ground_state": {"method": "r²SCAN", "program": "dft", "energy_above_hull_meV_per_atom": 0, "magnetic_order": "none"}, "notes_on_the_results": {"notes": ["The crystal is so anisotropic that its polycrystal's moduli are only a rough guide."]}, "run_times": {"this_property": ["r²SCAN relaxation in a fixed cell for the elastic constants, 4 runs (9 atoms, 196 k-points): from 10 s (5 steps) to 16 s (6 steps) on 16 vCPUs (AMD EPYC), summing to 49 s.", "r²SCAN relaxation in a fixed cell for the elastic constants (9 atoms, 196 k-points, 1 step): 12 s on 4 vCPUs (AMD EPYC).", "Together these used 14 vCPU-minutes."]}}